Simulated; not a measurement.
{"formula": "Th3AuC", "space_group": "Cmcm", "property": "optical response and colour of a metal", "method": {"name": "r²SCAN", "program": "dft", "known_error": "In our tests on 21 metals, its reflectance near 633 nm missed the measured one by 4 percentage points in the median, but by 19 to 28 in copper, TiN and AuAl₂, and in an earlier test by 38 in VN."}, "notes": ["The spectrum is that of independent particles, without local fields or spin–orbit coupling. The free electrons' damping isn't calculated, but taken as 0.1 eV. The transitions between bands are smeared by 0.1 eV, and their lifetimes, which would smooth peaks and dips, are left out.", "A reflectance is a flat surface's at normal incidence, and the colour is that of its mirror reflection in daylight. They and ε are means over polarisations. The film is free-standing and has that mean ε, and the sunlight is AM1.5G. The sphere is far smaller than the wavelength, and a value for a range is a mean over photon energy.", "r²SCAN puts the filled d bands of Au too high, so any transitions from them begin too low, in a true metal by some tenths of an eV.", "The lowest plasmon is taken as the first energy at which ε₁ rises through zero with an ε₂ under 2, or under 5 if that zero is sharp. The strongest peak of energy loss can lie far higher. Over 8 eV ε₁ often grazes zero, so the plasmon can be many eV wide, and another zero could have counted. Its energy hasn't been tested against measurement."], "structure": {"cell": {"a": 3.806, "b": 12.707, "c": 10.221}, "sites": [["Th", "4c", 0, 0.0561, 0.25], ["Th", "8f", 0, 0.3701, 0.0515], ["Au", "4c", 0, 0.7533, 0.25], ["C", "4a", 0, 0, 0]], "relaxed_in": "r²SCAN", "starting_structure": "a calculated one from the Open Quantum Materials Database"}, "values": {"unscreened_plasma_energy_of_free_electrons_eV": 3.49, "least_unscreened_plasma_energy_over_polarisations_eV": 3.15, "polarisation_of_plasmon_and_onset": "along b", "lowest_plasmon_eV": 13.52, "interband_onset_eV": null, "reflectance_percent": {"450 nm": 56, "550 nm": 59, "633 nm": 65, "650 nm": 66}, "permittivity_at_633_nm": {"ε1": -9.8, "ε2": 21}, "interband_ε2": {"0.5 eV": 82, "0.75 eV": 56, "1 eV": 46, "1.25 eV": 40, "1.5 eV": 33, "2 eV": 20, "3 eV": 11, "5 eV": 5.7}, "plasmonic_quality_−ε1/ε2_at_633_nm": 0.47, "colour_CIELAB": {"L*": 82, "a*": 3, "b*": 4, "C*": 5}, "sunlight_absorbed_by_an_opaque_piece_percent": 36, "daylight_through_a_10_nm_film_percent": 24, "width_of_hyperbolic_range_eV": 0.0, "absorption_of_a_small_sphere_in_water_um2_per_um3": {"400 to 700 nm": 18, "700 to 1350 nm": 4.0}, "mean_interband_ε2_from_800_to_2500_nm": 49}, "ground_state": {"method": "r²SCAN", "program": "dft", "energy_above_hull_meV_per_atom": 0, "magnetic_order": "none"}, "notes_on_the_results": {"notes": ["The free electrons' plasma energy is 3.49 eV (3.2 along a, 4.0 along b and 3.3 along c). The plasmon is given for light polarised along b, where the crystal conducts best. That polarisation's ε₁ first rises through zero at 5.09 eV, but with an ε₂ of 5.0 that is too damped to count as a plasmon. With such a loss a zero counts only if its width is under a fifth of its energy, and this one's width is 1.83 eV. The lowest zero that is sharp, or has little loss, is the plasmon at 13.52 eV.", "For light polarised along b, the ε₂ of the transitions between bands is already over 1 at 0.3 eV, the lowest energy that is looked at, so no onset is given. A clear window, in which it stays under 1 just above the plasmon, is looked for only where the plasmon lies under 5 eV.", "At 633 nm, depending on the polarisation, it reflects 64% along a, 66% along b and 65% along c, a contrast of 2 points.", "The absorption of a small sphere of it in water has no strong, clear peak between 0.5 and 5 eV, but rises to 72 μm² per μm³ by 5 eV. The sphere's plasmon needs ε₁ near −3.5 and a small ε₂.", "From 5.66 eV to 6.15 eV, ε₁ is negative for one polarisation and positive for another, and that is the widest of several such stretches. But to count as hyperbolic it has to be larger in size than ε₂ in both, and no such range is 0.05 eV wide. Within that stretch it comes nearest at 5.79 eV, where ε is −0.72 + 6.8i along a, 0.67 + 6.9i along b and 0.71 + 7.1i along c."]}, "run_times": {"this_property": ["r²SCAN single point with independent-particle optics (10 atoms, 288 k-points, 144-point k-mesh for the optics, 202 bands, k·p interpolation between the k-points): 2.1 min on 4 vCPUs (Intel Xeon)."]}}